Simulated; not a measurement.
{"formula": "Li4Ag3CaF12", "space_group": "Im-3", "property": "band gap", "method": {"name": "HSE06, without phonons or spin–orbit coupling", "program": "dft", "known_error": "We have no test on such magnets, and in our tests on 44 magnetic insulators of 3d metals HSE06 missed the measured gap by 0.7 eV on average."}, "notes": ["The least direct gap is taken within one spin.", "HSE06's band edges were sought on its k-mesh, at points where the ground state's bands lie at or near their edges, and where its own levels pointed to a narrower gap. So a place that symmetry doesn't fix is usually taken from those bands, and is only rough.", "Coordinates of k are in the reciprocal axes of the conventional cell.", "The remaining notes are on the crystal's structure and ground state.", "r²SCAN can choose the wrong magnetic order, or give one to a crystal that really has none."], "caution": "The crystal's structure or ground state is in some doubt; see the notes after the results.", "structure": {"cell": {"a": 7.538}, "sites": [["Li", "8c", 0.25, 0.25, 0.25], ["Ag", "6b", 0, 0.5, 0.5], ["Ca", "2a", 0, 0, 0], ["F", "24g", 0, 0.183, 0.29]], "relaxed_in": "r²SCAN", "starting_structure": "a calculated one from the Alexandria database"}, "values": {"band_gap_eV": 3.14, "gap_type": "between opposite spins", "valence_top_at": "near k = (0.5, 0, 0.17)", "conduction_bottom_at": "near k = (0.54, 0.04, 0.29)", "least_direct_gap_eV": 3.68, "least_direct_gap_at": "Γ", "sizes_of_the_largest_moments_within_atomic_spheres_μB": {"Ag": 0.61}}, "ground_state": {"method": "r²SCAN", "program": "dft", "energy_above_hull_meV_per_atom": 5, "band_gap_eV": 1.39, "magnetic_order": "ferromagnetic", "kind_of_order_is_decided_in_this_method": false}, "notes_on_the_results": {"notes": ["The valence top is in the majority spin, and the conduction bottom in the other.", "At their nearest, the two edges' k-points lie 0.12 Å⁻¹ apart.", "The remaining notes are on the crystal's structure and ground state.", "The magnetic order is undecided, since the lowest states are too close to rank with confidence."]}, "run_times": {"this_property": ["HSE06 single point with band energies (20 atoms, 32 k-points, bands at 2 k-points, spin-polarised): 42 s on 16 vCPUs (Intel Xeon)."]}}